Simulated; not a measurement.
{"formula": "Ti6Pb2O", "space_group": "P-3m1", "property": "magnetic ground state among collinear orders", "method": {"name": "r²SCAN", "program": "dft", "known_error": "On metals with no moment on V to Ni or in an f shell in our tests, it told rightly whether a magnet has a net moment or is an antiferromagnet in 4 of 7, gave moments to 7 of 18 that have no magnetic order, and made weak magnets' moments several times too large. Its competing phases and elements may have used one too. Put on one zero, their energies agreed within 0.13 meV per atom in nine of ten, but about one magnetic run in fifty ended in another state."}, "notes": ["The moments are spins alone, and a site's is that within a sphere whose radius is about 0.4 of its atom's shortest bond.", "The values with spin–orbit coupling rest on a further run, with no atom moved and the spins started along c. All the others leave it out."], "caution": "Some of these results are doubtful; see the notes after them.", "values": {"magnetic_order": "antiferromagnetic", "kind_of_order_is_decided_in_this_method": false, "net_moment_μB_per_formula_unit": 0.0, "site_moments_μB": {"Ti": [0.38, -0.38, 0.25, -0.25]}, "with_spin_orbit": {"sizes_of_spin_moments_μB": {"Ti": {"from": 0.25, "to": 0.39}}}, "without_it_on_the_same_k_points": {"sizes_of_spin_moments_μB": {"Ti": {"from": 0.24, "to": 0.38}}}, "list_of_orders": [{"order": "the ground state's order (spins opposed in 1/3 of the Ti–Ti pairs at 2.81 Å, 2/3 at 2.89 Å and all at 4.20 Å)", "energy_meV_per_magnetic_atom": -3.3}, {"order": "spins opposed in none of the Ti–Ti pairs at 2.81 Å, all at 2.89 Å and all at 4.20 Å (0.3 μB on only 2/3 of the Ti)", "energy_meV_per_magnetic_atom": -3.3}, {"order": "spins opposed in all of the Ti–Ti pairs at 2.81 Å, none at 2.89 Å and none at 4.20 Å (0.2 μB on Ti)", "energy_meV_per_magnetic_atom": -0.9}, {"order": "no moments", "energy_meV_per_magnetic_atom": 0}]}, "structure": {"cell": {"a": 5.992, "c": 4.808}, "sites": [["Ti", "6i", 0.1612, 0.8388, 0.2655], ["Pb", "2d", "1/3", "2/3", 0.7626], ["O", "1a", 0, 0, 0]], "relaxed_in": "r²SCAN", "starting_structure": "a calculated one from the Open Quantum Materials Database"}, "ground_state": {"method": "r²SCAN", "program": "dft", "energy_above_hull_meV_per_atom": 0}, "notes_on_the_results": {"notes": ["By their coarse meshes of k-points, the list's energies can be several meV off.", "The magnetic order is undecided, since the lowest states are too close to rank with confidence. The values are for one of them. Spins are opposed in 1/3 of the Ti–Ti pairs at 2.81 Å and in 2/3 at 2.90 Å. The pairs that O bridges at over 140° are Ti–O–Ti at 4.21 Å (180°), all opposed. DFT often gives a metal weak moments that the real one lacks, so this one's may not be real.", "This is the lowest state found from 13 collinear starts. The list's distances and energies, per Ti, are from rougher runs with fewer k-points, on the structure relaxed from parallel spins. With the two compared states relaxed and with the full k-points, this state lies 3.4 meV per Ti below the state without moments.", "In its magnetic order, a distortion strains the crystal by up to 0.4% and shifts atoms by up to 0.03 Å, which is averaged out in the structure that is given."]}}